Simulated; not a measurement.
{"formula": "C14H10FNO2", "space_group": "P2_1", "property": "effective masses", "method": {"name": "r²SCAN+rVV10 without spin–orbit coupling or phonons, as the bare bands' conductivity masses, averaged over each edge's carriers at 300 K", "program": "The DFT code and BoltzTraP2 26.3.1"}, "notes": ["A carrier's mass is the harmonic mean over directions.", "The distance to the next band is the least at one k-point, among the states within 0.1 eV of the edge.", "Values are capped at 50 mₑ. A heavier mass is only rough, and the interpolation's noise can make it far too light.", "Coordinates of k are in the reciprocal axes of the conventional cell.", "The remaining notes are on the crystal's structure and ground state.", "In a crystal of molecules, the gap in r²SCAN+rVV10 was typically 35 to 45% narrower than by G₀W₀ in our tests."], "values": {"electron_mass_mₑ": 5.1, "electron_masses_by_direction_mₑ": {"along a": 1.8, "along b": 30, "normal to the ab plane": "over 50"}, "electron_density_of_states_mass_mₑ": 6.6, "effective_density_of_conduction_states_at_300_K_per_cm3": 4.2e+20, "conduction_bottom_at": "zone-boundary point k = (0, 0, 0.5)", "distance_to_the_next_conduction_band_eV": 0.0, "hole_mass_mₑ": 3.7, "hole_masses_by_direction_mₑ": {"along a": 1.3, "along b": "over 50", "normal to the ab plane": "over 50"}, "hole_density_of_states_mass_mₑ": 6.5, "effective_density_of_valence_states_at_300_K_per_cm3": 4.1e+20, "valence_top_at": "zone-boundary point k = (0.5, 0, −0.5)", "distance_to_the_next_valence_band_eV": 0.0}, "structure": {"cell": {"a": 4.168, "b": 9.169, "c": 13.566, "beta": 94.37}, "sites": [["C", "2a", 0.0067, 0, 0.0711], ["C", "2a", -0.0002, 0.1745, 0.685], ["C", "2a", 0.0242, 0.8134, 0.2711], ["C", "2a", 0.1134, 0.4366, 0.6884], ["C", "2a", 0.1559, 0.4107, 0.3118], ["C", "2a", 0.15, 0.5509, 0.2702], ["C", "2a", 0.1682, 0.164, 0.5999], ["C", "2a", 0.2725, 0.4181, 0.6042], ["C", "2a", 0.3021, 0.2959, 0.2666], ["C", "2a", 0.3017, 0.5709, 0.1818], ["C", "2a", 0.306, 0.2844, 0.5585], ["C", "2a", 0.3305, 0.7153, 0.1369], ["C", "2a", 0.4421, 0.3161, 0.1773], ["C", "2a", 0.443, 0.4534, 0.1357], ["H", "2a", 0.0244, 0.9189, 0.0132], ["H", "2a", 0.044, 0.3911, 0.38], ["H", "2a", 0.0773, 0.1072, 0.0457], ["H", "2a", 0.0988, 0.5427, 0.7224], ["H", "2a", 0.1966, 0.0589, 0.5654], ["H", "2a", 0.2369, 0.5008, 0.9047], ["H", "2a", 0.3085, 0.1892, 0.301], ["H", "2a", 0.4427, 0.2752, 0.4941], ["H", "2a", 0.4468, 0.9725, 0.9327], ["H", "2a", 0.4483, 0.7258, 0.8591], ["O", "2a", 0.2365, 0.9668, 0.1535], ["O", "2a", 0.4703, 0.7401, 0.0623], ["N", "2a", 0.1895, 0.8269, 0.187], ["F", "2a", 0.4066, 0.5367, 0.5646]], "relaxed_in": "r²SCAN+rVV10", "starting_structure": "a measured one from the Crystallography Open Database"}, "ground_state": {"method": "r²SCAN+rVV10", "program": "dft", "energy_above_hull_meV_per_atom": 296, "magnetic_order": "none"}, "notes_on_the_results": {"notes": ["Electrons, whose edge lies at the zone-boundary point k = (0, 0, 0.5): 1.82 mₑ along a, 29.9 along b and 300 normal to the ab plane, with a harmonic mean of 5.11. Their density-of-states mass, with all bands and valleys, is 6.58 mₑ. At the edge's own wavevector, the next band lies 0.07 eV higher. Among the states within 0.1 eV of the edge, that vertical distance falls to zero.", "Holes, whose edge lies at the zone-boundary point k = (0.5, 0, −0.5): 1.30 mₑ along a, 63 along b and 67 normal to the ab plane, with a harmonic mean of 3.74. Their density-of-states mass, with all bands and valleys, is 6.49 mₑ. At the edge's own wavevector, the next band lies 0.03 eV lower. Among the states within 0.1 eV of the edge, that vertical distance falls to zero.", "The remaining notes are on the crystal's structure and ground state.", "Its volume ends 5% smaller than in the measured structure from which it began. The calculation leaves out thermal and zero-point expansion."], "on_the_method": {"known_error": "We have no test on crystals of molecules or on bands as narrow as its electrons' and holes', whose masses depend strongly on the functional, and whose real carriers often hop as small polarons."}}, "run_times": {"this_property": ["r²SCAN+rVV10 single point with band energies, 4 runs (56 atoms, 20 k-points): from 20 s (bands at 40 k-points) to 95 s (bands at 320 k-points) on 16 vCPUs (AMD EPYC), summing to 3.8 min.", "BoltzTraP2, band interpolation and Boltzmann transport (56 atoms, 6 bands, 211 irreducible k-points): 3 s on 4 vCPUs (AMD EPYC).", "Together these used 60 vCPU-minutes."]}}